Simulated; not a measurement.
{"material": "Au₃Cu on ZnO(000-1)", "family": "contacts to zinc oxide and gallium oxide", "design": {"semiconductor": "ZnO", "face": "(000-1)", "contact": "Au3Cu"}, "name": "Au₃Cu on ZnO(000-1)", "semiconductor": "ZnO", "semiconductor_face": "(000-1)", "contact": "Au3Cu", "contact_structure": "relaxed from COD 1510492", "contact_space_group": "Pm-3m", "spin": "none, so any magnetic order is left out", "terminating_element": null, "segregated_element": null, "method": "Periodic cells of alternating semiconductor and contact, each with two interfaces and its own orientation of the contact, which takes the strain. The learned potential PET-MAD chose each cell's endings and arrangement. Our DFT code then relaxed all but the semiconductor's middle in r²SCAN (PAW, 480 eV). A barrier joins r²SCAN's Fermi level to the bulk's HSE06 band edges through the electrostatic potential in that middle, with spin–orbit coupling in the valence edge. It is the named face's, and the interface energy is the mean of that face's and the opposite one's. The interface energy is against the bulk semiconductor and the strained contact, whose strain energy is the learned potential's, at the chemical potentials given, which are in the middle of any range that is left free, and against the pure element for any added atoms. That with no reservoir has each cell at the potentials that favour it least, of those that the two crystals allow. A relaxation has settled once its forces are under 0.12 eV/Å and the next step promises under 0.03 eV, or once they are under 0.35 eV/Å and two steps have gained under 0.03 eV.", "check_against_measurements": {"summary": "This method failed its comparison with measurements on such contacts. Against published electron barriers of 28 contacts on ZnO and β-Ga₂O₃, it was 0.57 eV off (root mean square), and 0.28 eV too low on average. The difference between two contacts was 0.75 eV off, which is worse than the 0.25 eV of predicting none, as it makes barriers vary with the metal far more than measured ones do. Compounds and interface energies are unchecked. That comparison came before the search was made to favour stoichiometric faces, and a rerun of most of its cases was still worse than predicting none. The calculated gaps of ZnO and β-Ga₂O₃ are only 2.50 and 4.19 eV, against a measured 3.35 (as quoted in Allen's thesis, University of Canterbury, 2008) and 4.88 (as quoted by Mock et al., Physical Review B 96, 245205, 2017), so hole barriers are probably too low. So these values are this method's, and aren't known to be a real contact's.", "properties": {}}, "notes": ["on this polar face the barrier is rough, as the potential's slope in the semiconductor's middle is followed in a straight line to the face", "every interface is clean and at 0 K; the search lets the outer 3 to 4 Å of each crystal mix, which for a reactive metal can take up most or all of the contact, as that may be only 11 Å thick", "the search is short and can miss the lowest arrangement, and the barriers have no image lowering or band bending", "the k-mesh is shifted to leave out the zone's centre, so states at a band's very edge aren't sampled; a negative barrier means that the Fermi level lies in the band, and its size is rough", "VASP supplied the band edges' small steps from the k-mesh to the true extrema, and the spin–orbit shift", "in choosing the cells, any more or less O than a stoichiometric face has was priced at whichever end of the semiconductor's range of chemical potentials favours it least", "the search could add or remove outer atoms, so the element that meets the contact needn't be the one that usually ends this face"], "electron_barrier_eV": 0.7, "hole_barrier_eV": 1.79, "hse06_band_gap_eV": 2.5, "interface_energy_J_per_m2": 0.98, "interface_energy_with_no_reservoir_J_per_m2": 0.99, "values_are": "means over the cells", "cells_without_a_result": 0, "barrier_standard_error_eV": 0.19, "barrier_standard_error_is": "from the 0.27 eV by which such a contact's cells usually scatter", "chemical_potentials_against_the_elements_eV": {"Zn": -1.64, "O": -1.64, "Au": -0.01, "Cu": -0.05}, "cells": [{"contact_face": "(111)", "contact_strains_percent": [-1.1, -1.1], "area_angstrom2": 27.3, "formula": "Au17Cu6O27Zn27", "electron_barrier_eV": 0.69, "hole_barrier_eV": 1.81, "interface_energy_J_per_m2": 0.91, "rough_electron_barrier_at_the_opposite_face_eV": 0.33, "k_mesh": [6, 6, 1], "largest_force_eV_per_angstrom": 0.079, "relaxation_settled": true, "thickest_mixed_layer_angstrom": 0.0, "contact_atoms": 23, "contact_atoms_over_3.6_angstrom_from_the_semiconductors": 16, "structure_from_the_learned_potential": {"lattice_angstrom": [[4.858, 2.805, 0.0], [-4.858, 2.805, 0.0], [1.749, 0.583, 37.655]], "species": ["Au", "Au", "Au", "Cu", "Au", "Au", "Au", "Au", "Zn", "Zn", "Zn", "O", "O", "O", "Zn", "Zn", "Zn", "O", "O", "O", "Zn", "Zn", "Zn", "O", "O", "O", "Zn", "Zn", "Zn", "O", "O", "O", "Zn", "Zn", "Zn", "O", "O", "O", "Zn", "Zn", "Zn", "O", "O", "O", "Zn", "Zn", "Zn", "O", "O", "O", "Zn", "Zn", "Zn", "O", "O", "O", "Zn", "Zn", "Zn", "O", "O", "O", "Cu", "Cu", "Au", "Au", "Au", "Au", "Cu", "Cu", "Au", "Au", "Au", "Cu", "Au", "Au", "Au"], "cartesian_positions_angstrom": [[3.225, 2.848, -15.727], [0.821, 1.454, -15.726], [0.816, 4.232, -15.726], [-1.619, 2.847, -15.683], [2.455, 1.441, -13.193], [0.01, 0.037, -13.216], [-0.001, 2.827, -13.196], [-2.429, 1.454, -13.196], [-1.618, 2.818, -10.84], [1.621, 2.818, -10.824], [0.001, 0.013, -10.627], [1.642, 0.96, -10.111], [-1.638, 0.961, -10.111], [0.002, 3.73, -10.111], [1.634, 0.952, -8.116], [-1.632, 0.953, -8.116], [0.0, 3.734, -8.116], [0.001, 0.01, -7.538], [1.62, 2.815, -7.505], [-1.618, 2.815, -7.503], [-1.62, 2.809, -5.515], [-0.0, 0.004, -5.539], [1.619, 2.809, -5.516], [1.616, 0.938, -4.913], [-1.616, 0.938, -4.913], [0.0, 3.749, -4.913], [1.619, 0.935, -2.929], [-1.619, 0.935, -2.929], [0.0, 3.74, -2.929], [-1.619, 2.805, -2.296], [0.0, 0.0, -2.296], [1.619, 2.805, -2.296], [-1.619, 2.805, -0.316], [0.0, 0.0, -0.316], [1.619, 2.805, -0.316], [1.619, 0.935, 0.316], [-1.619, 0.935, 0.316], [0.0, 3.74, 0.316], [1.619, 0.935, 2.296], [-1.619, 0.935, 2.296], [0.0, 3.74, 2.296], [-1.619, 2.805, 2.929], [0.0, 0.0, 2.929], [1.619, 2.805, 2.929], [-1.617, 2.802, 4.91], [-0.002, -0.007, 4.909], [1.614, 2.803, 4.906], [1.618, 0.933, 5.524], [-1.622, 0.93, 5.528], [0.0, 3.737, 5.545], [1.618, 0.934, 7.499], [3.229, 3.727, 7.505], [0.006, 3.733, 7.53], [-1.626, 2.794, 8.12], [-0.001, 0.006, 8.129], [1.622, 2.791, 8.156], [-1.623, 2.788, 10.091], [0.006, 0.021, 10.104], [1.617, 2.772, 10.147], [-0.006, 3.736, 10.627], [3.232, 3.734, 10.729], [-3.23, 3.717, 10.76], [-2.978, 3.33, 12.62], [3.122, 3.74, 12.626], [-0.24, 4.259, 12.759], [0.072, 0.721, 14.68], [2.5, 2.107, 14.688], [-2.378, 2.13, 14.816], [0.116, 3.416, 15.081], [-3.123, 3.458, 17.174], [-0.696, 4.862, 17.207], [-0.691, 2.027, 17.206], [1.754, 3.44, 17.207], [3.366, 3.437, 19.576], [0.939, 2.03, 19.57], [0.938, 4.835, 19.567], [-1.489, 3.432, 19.569]]}, "structure_relaxed_in_r2scan": {"lattice_angstrom": [[4.858, 2.805, 0.0], [-4.858, 2.805, 0.0], [1.657, 0.587, 37.594]], "species": ["Au", "Au", "Au", "Cu", "Au", "Au", "Au", "Au", "Zn", "Zn", "Zn", "O", "O", "O", "Zn", "Zn", "Zn", "O", "O", "O", "Zn", "Zn", "Zn", "O", "O", "O", "Zn", "Zn", "Zn", "O", "O", "O", "Zn", "Zn", "Zn", "O", "O", "O", "Zn", "Zn", "Zn", "O", "O", "O", "Zn", "Zn", "Zn", "O", "O", "O", "Zn", "Zn", "Zn", "O", "O", "O", "Zn", "Zn", "Zn", "O", "O", "O", "Cu", "Cu", "Au", "Au", "Au", "Au", "Cu", "Cu", "Au", "Au", "Au", "Cu", "Au", "Au", "Au"], "cartesian_positions_angstrom": [[3.235, 2.844, -15.729], [0.835, 1.448, -15.714], [0.83, 4.226, -15.712], [-1.603, 2.84, -15.68], [2.432, 1.434, -13.189], [-0.017, 0.03, -13.226], [-0.025, 2.82, -13.191], [-2.453, 1.448, -13.185], [-1.618, 2.815, -10.874], [1.616, 2.814, -10.866], [-0.002, 0.008, -10.633], [1.64, 0.954, -10.115], [-1.642, 0.957, -10.114], [-0.001, 3.725, -10.111], [1.636, 0.949, -8.137], [-1.636, 0.95, -8.136], [-0.0, 3.727, -8.134], [-0.0, 0.006, -7.533], [1.62, 2.81, -7.494], [-1.62, 2.811, -7.493], [-1.62, 2.808, -5.52], [-0.0, 0.003, -5.55], [1.619, 2.808, -5.521], [1.615, 0.936, -4.905], [-1.615, 0.935, -4.905], [-0.0, 3.748, -4.905], [1.619, 0.935, -2.929], [-1.619, 0.935, -2.929], [0.0, 3.74, -2.929], [-1.619, 2.805, -2.296], [0.0, 0.0, -2.296], [1.619, 2.805, -2.296], [-1.619, 2.805, -0.316], [0.0, 0.0, -0.316], [1.619, 2.805, -0.316], [1.619, 0.935, 0.316], [-1.619, 0.935, 0.316], [0.0, 3.74, 0.316], [1.619, 0.935, 2.296], [-1.619, 0.935, 2.296], [0.0, 3.74, 2.296], [-1.619, 2.805, 2.929], [0.0, 0.0, 2.929], [1.619, 2.805, 2.929], [-1.616, 2.802, 4.913], [-0.001, -0.007, 4.912], [1.616, 2.803, 4.908], [1.619, 0.932, 5.523], [-1.621, 0.93, 5.527], [0.002, 3.736, 5.543], [1.62, 0.935, 7.502], [3.229, 3.726, 7.508], [0.008, 3.731, 7.533], [-1.625, 2.793, 8.117], [0.001, 0.004, 8.125], [1.624, 2.789, 8.159], [-1.62, 2.789, 10.095], [0.007, 0.018, 10.106], [1.621, 2.777, 10.161], [-0.004, 3.735, 10.635], [3.236, 3.736, 10.733], [-3.228, 3.715, 10.759], [-2.996, 3.335, 12.63], [3.16, 3.76, 12.644], [-0.247, 4.258, 12.772], [0.104, 0.717, 14.683], [2.538, 2.105, 14.678], [-2.355, 2.13, 14.829], [0.159, 3.409, 15.087], [-3.116, 3.45, 17.161], [-0.676, 4.854, 17.193], [-0.68, 2.02, 17.198], [1.775, 3.424, 17.212], [3.339, 3.43, 19.547], [0.909, 2.023, 19.54], [0.908, 4.829, 19.542], [-1.521, 3.425, 19.538]]}}, {"contact_face": "(100)", "contact_strains_percent": [-1.1, -4.8], "area_angstrom2": 45.4, "formula": "Au32Cu12O45Zn45", "electron_barrier_eV": 0.72, "hole_barrier_eV": 1.78, "interface_energy_J_per_m2": 1.06, "rough_electron_barrier_at_the_opposite_face_eV": 0.35, "k_mesh": [6, 4, 1], "largest_force_eV_per_angstrom": 0.082, "relaxation_settled": true, "thickest_mixed_layer_angstrom": 0.0, "contact_atoms": 44, "contact_atoms_over_3.6_angstrom_from_the_semiconductors": 33, "structure_from_the_learned_potential": {"lattice_angstrom": [[4.858, 2.805, 0.0], [-6.478, 5.61, 0.0], [-4.783, 1.314, 39.737]], "species": ["Cu", "Cu", "Cu", "Au", "Au", "Au", "Au", "Au", "Au", "Zn", "Zn", "Zn", "Zn", "Zn", "O", "O", "O", "O", "O", "Zn", "Zn", "Zn", "Zn", "Zn", "O", "O", "O", "O", "O", "Zn", "Zn", "Zn", "Zn", "Zn", "O", "O", "O", "O", "O", "Zn", "Zn", "Zn", "Zn", "Zn", "O", "O", "O", "O", "O", "Zn", "Zn", "Zn", "Zn", "Zn", "O", "O", "O", "O", "O", "Zn", "Zn", "Zn", "Zn", "Zn", "O", "O", "O", "O", "O", "Zn", "Zn", "Zn", "Zn", "Zn", "O", "O", "O", "O", "O", "Zn", "Zn", "Zn", "Zn", "Zn", "O", "O", "O", "O", "O", "Zn", "Zn", "Zn", "Zn", "Zn", "O", "O", "O", "O", "O", "Au", "Au", "Cu", "Cu", "Cu", "Au", "Au", "Au", "Au", "Au", "Au", "Cu", "Au", "Cu", "Au", "Cu", "Au", "Au", "Au", "Au", "Au", "Au", "Au", "Cu", "Au", "Cu", "Au", "Cu", "Au", "Au", "Au", "Au", "Au", "Au", "Au"], "cartesian_positions_angstrom": [[-1.677, 2.389, -14.833], [-0.647, 6.155, -14.835], [4.507, 2.879, -14.834], [2.4, 3.218, -13.282], [-2.662, 6.54, -13.207], [1.249, 5.655, -13.149], [-1.194, 4.274, -13.1], [-4.993, 5.171, -13.036], [0.061, 1.868, -12.962], [-1.616, 2.811, -10.814], [-3.254, 5.604, -10.78], [1.599, 2.806, -10.773], [0.003, 0.023, -10.772], [-0.015, 5.621, -10.769], [3.234, 3.751, -10.133], [-1.624, 6.563, -10.125], [-3.231, 3.742, -10.113], [-0.004, 3.757, -10.1], [-4.851, 6.558, -10.081], [3.238, 3.75, -8.129], [-3.235, 3.746, -8.118], [-1.622, 6.555, -8.123], [-0.002, 3.749, -8.11], [1.622, 0.944, -8.097], [-0.001, 5.624, -7.518], [-0.005, 0.009, -7.518], [1.622, 2.819, -7.513], [-1.618, 2.81, -7.514], [-3.233, 5.615, -7.513], [-3.238, 5.613, -5.522], [-1.62, 2.808, -5.524], [-0.001, 5.615, -5.526], [-0.002, 0.004, -5.526], [1.62, 2.811, -5.522], [1.619, 0.939, -4.914], [-3.239, 3.743, -4.912], [-1.619, 6.55, -4.912], [3.239, 3.745, -4.911], [-0.001, 3.746, -4.913], [1.619, 0.935, -2.929], [-3.239, 3.74, -2.929], [-1.619, 6.545, -2.929], [3.239, 3.74, -2.929], [0.0, 3.74, -2.929], [-3.239, 5.61, -2.296], [-1.619, 2.805, -2.296], [0.0, 5.61, -2.296], [0.0, 0.0, -2.296], [1.619, 2.805, -2.296], [-3.239, 5.61, -0.316], [-1.619, 2.805, -0.316], [0.0, 5.61, -0.316], [0.0, 0.0, -0.316], [1.619, 2.805, -0.316], [1.619, 0.935, 0.316], [-3.239, 3.74, 0.316], [-1.619, 6.545, 0.316], [3.239, 3.74, 0.316], [0.0, 3.74, 0.316], [1.619, 0.935, 2.296], [-3.239, 3.74, 2.296], [-1.619, 6.545, 2.296], [3.239, 3.74, 2.296], [0.0, 3.74, 2.296], [-3.239, 5.61, 2.929], [-1.619, 2.805, 2.929], [0.0, 5.61, 2.929], [0.0, 0.0, 2.929], [1.619, 2.805, 2.929], [-3.236, 5.607, 4.899], [-1.622, 2.801, 4.914], [-0.006, 5.611, 4.91], [0.001, -0.012, 4.91], [1.618, 2.799, 4.914], [1.624, 0.922, 5.53], [-3.245, 3.745, 5.531], [-1.628, 6.536, 5.554], [3.244, 3.733, 5.523], [0.0, 3.743, 5.522], [-4.838, 6.507, 7.504], [-3.255, 3.764, 7.505], [-1.652, 6.519, 7.536], [3.26, 3.725, 7.505], [0.004, 3.753, 7.504], [-1.632, 2.808, 8.065], [1.622, 2.781, 8.064], [-0.003, 5.626, 8.138], [-1.6, 8.394, 8.139], [-3.248, 5.598, 8.252], [1.611, 2.756, 10.028], [-1.653, 2.804, 10.029], [0.013, 5.656, 10.116], [-6.419, 5.58, 10.117], [-3.259, 5.588, 10.273], [3.24, 3.716, 10.515], [-0.009, 3.734, 10.516], [-1.61, 6.539, 10.807], [-3.218, 3.691, 10.835], [1.597, 0.962, 10.839], [3.402, 3.387, 12.665], [-0.214, 4.052, 12.667], [-2.869, 3.03, 12.654], [1.19, 1.6, 12.659], [-1.612, 6.535, 12.731], [-3.523, 6.972, 14.644], [-2.183, 4.658, 14.649], [-5.947, 5.573, 14.658], [0.253, 6.062, 14.661], [-0.83, 2.308, 14.79], [1.601, 3.708, 14.792], [-2.722, 2.79, 16.819], [-0.287, 4.18, 16.848], [1.068, 1.836, 16.821], [3.493, 3.245, 16.854], [-1.634, 6.523, 16.78], [-4.061, 5.124, 16.767], [-2.18, 4.652, 18.904], [-0.827, 2.311, 18.955], [1.604, 3.715, 18.957], [-3.524, 6.984, 18.918], [-5.945, 5.585, 18.918], [0.257, 6.058, 18.906], [-2.715, 2.784, 21.059], [-0.299, 4.192, 21.014], [1.068, 1.844, 21.036], [3.501, 3.239, 21.032], [-1.634, 6.526, 21.022], [-4.054, 5.121, 21.016], [-2.205, 4.634, 23.164], [-0.854, 2.294, 23.156], [1.631, 3.73, 23.149], [-3.518, 6.991, 23.184], [-5.943, 5.586, 23.171], [0.285, 6.068, 23.139]]}, "structure_relaxed_in_r2scan": {"lattice_angstrom": [[4.858, 2.805, 0.0], [-6.478, 5.61, 0.0], [-4.796, 1.32, 39.72]], "species": ["Cu", "Cu", "Cu", "Au", "Au", "Au", "Au", "Au", "Au", "Zn", "Zn", "Zn", "Zn", "Zn", "O", "O", "O", "O", "O", "Zn", "Zn", "Zn", "Zn", "Zn", "O", "O", "O", "O", "O", "Zn", "Zn", "Zn", "Zn", "Zn", "O", "O", "O", "O", "O", "Zn", "Zn", "Zn", "Zn", "Zn", "O", "O", "O", "O", "O", "Zn", "Zn", "Zn", "Zn", "Zn", "O", "O", "O", "O", "O", "Zn", "Zn", "Zn", "Zn", "Zn", "O", "O", "O", "O", "O", "Zn", "Zn", "Zn", "Zn", "Zn", "O", "O", "O", "O", "O", "Zn", "Zn", "Zn", "Zn", "Zn", "O", "O", "O", "O", "O", "Zn", "Zn", "Zn", "Zn", "Zn", "O", "O", "O", "O", "O", "Au", "Au", "Cu", "Cu", "Cu", "Au", "Au", "Au", "Au", "Au", "Au", "Cu", "Au", "Cu", "Au", "Cu", "Au", "Au", "Au", "Au", "Au", "Au", "Au", "Cu", "Au", "Cu", "Au", "Cu", "Au", "Au", "Au", "Au", "Au", "Au", "Au"], "cartesian_positions_angstrom": [[-1.663, 2.378, -14.82], [-0.627, 6.159, -14.817], [4.516, 2.873, -14.823], [2.401, 3.214, -13.277], [-2.654, 6.535, -13.207], [1.288, 5.664, -13.115], [-1.157, 4.28, -13.081], [-4.981, 5.16, -13.006], [0.063, 1.856, -12.927], [-1.624, 2.812, -10.838], [-3.262, 5.605, -10.807], [1.585, 2.804, -10.796], [-0.005, 0.026, -10.791], [-0.019, 5.622, -10.794], [3.222, 3.749, -10.14], [-1.633, 6.563, -10.134], [-3.237, 3.744, -10.116], [-0.013, 3.76, -10.1], [-4.856, 6.558, -10.082], [3.232, 3.75, -8.153], [-3.238, 3.745, -8.139], [-1.626, 6.554, -8.148], [-0.007, 3.75, -8.13], [1.619, 0.943, -8.115], [-0.007, 5.625, -7.511], [-0.011, 0.008, -7.513], [1.618, 2.819, -7.504], [-1.623, 2.807, -7.507], [-3.235, 5.614, -7.505], [-3.238, 5.613, -5.53], [-1.621, 2.808, -5.531], [-0.003, 5.616, -5.534], [-0.004, 0.004, -5.535], [1.618, 2.812, -5.529], [1.617, 0.938, -4.907], [-3.24, 3.743, -4.904], [-1.621, 6.55, -4.904], [3.238, 3.744, -4.902], [-0.003, 3.746, -4.906], [1.619, 0.935, -2.929], [-3.239, 3.74, -2.929], [-1.619, 6.545, -2.929], [3.239, 3.74, -2.929], [0.0, 3.74, -2.929], [-3.239, 5.61, -2.296], [-1.619, 2.805, -2.296], [0.0, 5.61, -2.296], [0.0, 0.0, -2.296], [1.619, 2.805, -2.296], [-3.239, 5.61, -0.316], [-1.619, 2.805, -0.316], [0.0, 5.61, -0.316], [0.0, 0.0, -0.316], [1.619, 2.805, -0.316], [1.619, 0.935, 0.316], [-3.239, 3.74, 0.316], [-1.619, 6.545, 0.316], [3.239, 3.74, 0.316], [0.0, 3.74, 0.316], [1.619, 0.935, 2.296], [-3.239, 3.74, 2.296], [-1.619, 6.545, 2.296], [3.239, 3.74, 2.296], [0.0, 3.74, 2.296], [-3.239, 5.61, 2.929], [-1.619, 2.805, 2.929], [0.0, 5.61, 2.929], [0.0, 0.0, 2.929], [1.619, 2.805, 2.929], [-3.236, 5.608, 4.898], [-1.622, 2.802, 4.915], [-0.006, 5.612, 4.91], [0.002, -0.011, 4.91], [1.619, 2.799, 4.915], [1.624, 0.922, 5.53], [-3.245, 3.746, 5.53], [-1.628, 6.536, 5.552], [3.245, 3.733, 5.52], [0.0, 3.744, 5.52], [-4.836, 6.507, 7.506], [-3.255, 3.768, 7.507], [-1.652, 6.52, 7.536], [3.26, 3.726, 7.505], [0.003, 3.755, 7.504], [-1.633, 2.808, 8.059], [1.621, 2.782, 8.06], [-0.004, 5.628, 8.135], [-1.6, 8.394, 8.135], [-3.247, 5.599, 8.255], [1.611, 2.765, 10.028], [-1.651, 2.805, 10.028], [0.007, 5.656, 10.116], [-6.425, 5.58, 10.116], [-3.257, 5.591, 10.287], [3.24, 3.718, 10.513], [-0.012, 3.738, 10.513], [-1.611, 6.541, 10.815], [-3.219, 3.69, 10.829], [1.594, 0.965, 10.83], [3.389, 3.399, 12.677], [-0.2, 4.025, 12.68], [-2.877, 3.036, 12.648], [1.206, 1.587, 12.652], [-1.604, 6.539, 12.746], [-3.516, 6.979, 14.639], [-2.185, 4.66, 14.635], [-5.939, 5.582, 14.645], [0.253, 6.064, 14.652], [-0.83, 2.312, 14.791], [1.6, 3.711, 14.796], [-2.724, 2.785, 16.818], [-0.288, 4.188, 16.843], [1.071, 1.842, 16.816], [3.496, 3.242, 16.847], [-1.632, 6.523, 16.777], [-4.06, 5.124, 16.757], [-2.184, 4.648, 18.89], [-0.828, 2.313, 18.952], [1.602, 3.715, 18.959], [-3.518, 6.986, 18.907], [-5.94, 5.592, 18.906], [0.253, 6.059, 18.905], [-2.717, 2.774, 21.075], [-0.306, 4.198, 21.024], [1.075, 1.844, 21.057], [3.506, 3.234, 21.038], [-1.636, 6.528, 21.043], [-4.052, 5.121, 21.025], [-2.208, 4.631, 23.153], [-0.85, 2.298, 23.135], [1.633, 3.729, 23.136], [-3.517, 6.99, 23.16], [-5.942, 5.588, 23.163], [0.282, 6.065, 23.119]]}}], "run_times": ["structure search with the learned potential PET-MAD, 2 runs (77 to 134 atoms): 298 to 650 s each on 16 vCPUs (AMD EPYC, Intel Xeon).", "r²SCAN relaxation in our DFT code, 2 runs (77 to 134 atoms): 141 to 212 s each on 16 vCPUs (AMD EPYC, Intel Xeon).", "r²SCAN single point in our DFT code (77 atoms): 202 s on 16 vCPUs (AMD EPYC).", "r²SCAN single point in our DFT code (134 atoms): 246 s on 16 vCPUs (AMD EPYC)."]}